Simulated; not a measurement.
{"formula": "V3Sb(PO4)6", "space_group": "P1", "property": "refractive index and optical absorption", "method": {"name": "r²SCAN by independent particles, moved to HSE06's gap, without excitons, local fields, phonons or spin–orbit coupling", "program": "dft", "known_error": "We have no test on magnets, and in our tests on 54 other crystals with direct gaps over 1.2 eV, it missed the refractive index measured below the gap by 3% on average."}, "notes": ["HSE06 can hold up moments and open a false gap in a compound that is really a metal, as many with one d electron or a mixed valence are.", "The onsets share the error of HSE06's gap. In our tests on seven magnetic oxides of Ti or V, HSE06's gap was 0.9 to 2.2 eV wider than the measured one.", "Coordinates of k are in the reciprocal axes of the conventional cell.", "The remaining notes are on the crystal's structure and ground state.", "r²SCAN can choose the wrong magnetic order, or give one to a crystal that really has none."], "caution": "Some of these results are doubtful; see the notes after them.", "structure": {"cell": {"a": 8.293, "b": 8.331, "c": 8.68, "alpha": 61.4, "beta": 61.88, "gamma": 60.16}, "sites": [["V", "1a", 0, 0, 0], ["V", "1a", 0.2125, 0.2191, 0.3569], ["V", "1a", 0.7179, 0.7203, 0.8423], ["Sb", "1a", 0.5028, 0.5036, 0.4879], ["P", "1a", 0.1033, 0.3961, 0.6682], ["P", "1a", 0.3275, 0.8939, 0.1666], ["P", "1a", 0.3888, 0.831, 0.675], ["P", "1a", 0.6132, 0.3213, 0.1738], ["P", "1a", 0.8273, 0.106, 0.6728], ["P", "1a", 0.8928, 0.6123, 0.1709], ["O", "1a", 0.0152, 0.113, 0.5113], ["O", "1a", 0.0485, 0.4105, 0.2015], ["O", "1a", 0.0569, 0.2273, 0.8406], ["O", "1a", 0.0954, 0.3901, 0.4998], ["O", "1a", 0.1274, 0.9612, 0.1433], ["O", "1a", 0.2297, 0.8538, 0.8558], ["O", "1a", 0.3095, 0.3756, 0.6457], ["O", "1a", 0.3289, 0.0401, 0.2206], ["O", "1a", 0.3414, 0.6933, 0.3234], ["O", "1a", 0.3693, 0.0223, 0.5193], ["O", "1a", 0.3731, 0.6747, 0.6386], ["O", "1a", 0.411, 0.322, 0.2164], ["O", "1a", 0.4846, 0.8721, 0.987], ["O", "1a", 0.5891, 0.7535, 0.6999], ["O", "1a", 0.6314, 0.326, 0.3414], ["O", "1a", 0.652, 0.4891, 0.0041], ["O", "1a", 0.6657, 0.3119, 0.6494], ["O", "1a", 0.7017, 0.6267, 0.3361], ["O", "1a", 0.7642, 0.959, 0.6827], ["O", "1a", 0.7669, 0.1268, 0.146], ["O", "1a", 0.8475, 0.6676, 0.9969], ["O", "1a", 0.862, 0.0502, 0.8526], ["O", "1a", 0.9575, 0.5906, 0.6974], ["O", "1a", 0.9579, 0.7656, 0.1499]], "relaxed_in": "r²SCAN", "starting_structure": "a calculated one from the Materials Project"}, "values": {"refractive_index_at_long_wavelengths": 2.09, "electronic_permittivity": 4.37, "refractive_index_at_589_nm": 1.26, "refractive_index_at_589_nm_by_polarisation": {"at 41° from b": 0.5, "at 40° from c": 0.9, "at 10° from a": 2.37}, "birefringence_at_long_wavelengths": 0.323, "birefringence_at_589_nm": 1.867, "abbe_number": null, "onset_of_direct_absorption_at_1_per_μm_eV": 1.85, "onset_above_band_gap_eV": 0.02, "onset_of_direct_absorption_at_10_per_μm_eV": 1.85, "direct_absorption_at_589_nm_per_μm": 28, "efficiency_of_an_ideal_solar_cell_0.5_μm_thick_by_direct_absorption_percent": 20.8}, "ground_state": {"method": "r²SCAN", "program": "dft", "energy_above_hull_meV_per_atom": 9, "magnetic_order": "ferromagnetic"}, "notes_on_the_results": {"notes": ["Every transition is moved up by 1.53 eV, which makes the least direct gap 1.85 eV, as in HSE06. That is also its band gap, to within 0.02 eV.", "The transition across r²SCAN's least direct gap, at a point near k = (0.2, 0.27, 0.64), is weak: its Kane energy 2|p|²/m is 0.05 eV, as a mean over polarisations. No transition at that point up to 3.0 eV higher has a mean Kane energy of 1 eV. But absorption is strong just above that gap, so the transition across the least direct gap doesn't describe the edge.", "The polarisations' onsets lie close together: their spread, from where one reaches 1 per μm to where all do, is 0.01 eV.", "Up to 9 eV, the mean ε₂, smoothed, has peaks of 7.5 at 1.9 eV, 3.9 at 4.4 eV and 1.7 at 8.2 eV.", "Light of 589 nm lies above the direct gap, so the index there is the real part of a complex one, which we haven't tested and which can change fast with the wavelength. The mean index doesn't rise from 656 nm to 486, where it is 3.61 and 1.52, so it has no Abbe number.", "The mean indices, the absorption, its onsets and the efficiency are from n and k averaged over the three principal polarisations, whose permittivities are the eigenvalues of the complex tensor. The electronic permittivity is the mean of those eigenvalues in the static limit, and so needn't be the mean index squared. At 589 nm the three polarisations have indices of 0.50, 0.93 and 2.35, and coefficients 4πk/λ of 62, 14 and 8.8 per μm. The principal polarisations aren't all linear here, so their indices differ from those of linear ones, which give the birefringence. Where the polarisations differ much, a real film or powder can be far from their mean, depending on its grains' size and orientation. For the first polarisation, ε₁ is negative, and a flat face would reflect 81% of the light, so the coefficient says how fast light dies away inside the crystal, and not how much of a beam is absorbed. Strong transitions at lower photon energies push at least one polarisation's ε₁ near or below zero there. Local fields and those transitions' lifetimes would move and weaken that resonance, so the values at this wavelength are only rough.", "Sunlight (AM1.5G) offers 18.7 mA/cm² above the band gap of 1.83 eV, of which a film 500 nm thick on a mirror, with no reflection at its front, absorbs 14.8. With only the radiative loss of a perfect absorber with that gap, a film's efficiency would be 20.8%. That is as uncertain as the absorption near the edge.", "The shift exceeds the gap that it corrects, so the strength of the absorption near the edge is uncertain. Where that absorption is strong, the index is uncertain too, even at long wavelengths. In a magnet one shift for all transitions is crude, and those within an ion's own shell, which colour many such crystals, are missing. If p, d or f levels of Sb form a band edge, spin–orbit coupling mixes them, which can brighten a weak or forbidden transition, though not one that parity forbids.", "The remaining notes are on the crystal's structure and ground state.", "The crystal's relaxation began in space group R3 with 34 atoms in the primitive cell, and didn't keep that symmetry.", "Without a U, the gap in r²SCAN of a compound with moments on an open d shell can be several times too narrow."]}, "run_times": {"this_property": ["HSE06 single point with band energies (34 atoms, 3×3×3 k-mesh, bands at 10 k-points, spin-polarised): 3.5 min on 32 vCPUs (AMD EPYC).", "r²SCAN single point with independent-particle optics, 2 runs (34 atoms, 5×5×5 k-mesh, spin-polarised): 6.4 min (1 k-point for the optics, 54 empty bands) and 63 min (111 empty bands) on 16 vCPUs (AMD EPYC).", "Together these used 20 vCPU-hours."]}}